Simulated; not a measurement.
{"formula": "Cs3P6N11", "space_group": "P4_132", "property": "effective masses", "method": {"name": "r²SCAN without spin–orbit coupling or phonons, as the bare bands' conductivity masses, averaged over each edge's carriers at 300 K", "program": "The DFT code and BoltzTraP2 26.3.1", "known_error": "In our tests against HSE06 with spin–orbit coupling, r²SCAN's mean masses were 8% off for the electrons of 12 semiconductors and 13% off for the holes of nine, which were mostly too light."}, "notes": ["The distance to the next band is the least at one k-point, among the states within 0.1 eV of the edge.", "A density-of-states mass gives the effective density of states at 300 K, and can lie under the conductivity mass where a band isn't parabolic.", "The remaining notes are on the crystal's structure and ground state.", "The gap in r²SCAN is typically 20 to 30% too narrow, by our tests."], "values": {"electron_mass_mₑ": 1.1, "electron_density_of_states_mass_mₑ": 1.9, "effective_density_of_conduction_states_at_300_K_per_cm3": 6.7e+19, "conduction_bottom_at": "Γ", "distance_to_the_next_conduction_band_eV": 0.0, "hole_mass_mₑ": 2.0, "hole_density_of_states_mass_mₑ": 1.7, "effective_density_of_valence_states_at_300_K_per_cm3": 5.7e+19, "valence_top_at": "Γ", "distance_to_the_next_valence_band_eV": 0.17}, "structure": {"cell": {"a": 10.682}, "sites": [["Cs", "4a", 0.375, 0.375, 0.375], ["Cs", "8c", 0.7711, 0.7711, 0.7711], ["P", "24e", 0.0424, 0.4503, 0.1815], ["N", "8c", 0.1932, 0.1932, 0.1932], ["N", "12d", 0.125, 0.1829, 0.4329], ["N", "24e", 0.0076, 0.3354, 0.2744]], "relaxed_in": "r²SCAN", "starting_structure": "a calculated one from the Materials Project"}, "ground_state": {"method": "r²SCAN", "program": "dft", "energy_above_hull_meV_per_atom": 0, "magnetic_order": "none"}, "run_times": {"this_property": ["r²SCAN single point with band energies, 6 runs (80 atoms, 3×3×3 k-mesh): from 12 s (bands at 3 k-points) to 9.6 min (bands at 320 k-points) on 16 vCPUs (AMD EPYC), summing to 23 min.", "BoltzTraP2, band interpolation and Boltzmann transport (80 atoms, 15 bands, 84 irreducible k-points): 5 s on 4 vCPUs (AMD EPYC).", "Together these used 6.1 vCPU-hours."]}}